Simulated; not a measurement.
{"formula": "Fe3Pt2", "space_group": "I4/mmm", "property": "optical response and colour of a metal", "method": {"name": "r²SCAN", "program": "dft", "known_error": "In our tests on 21 metals, its reflectance near 633 nm missed the measured one by 4 percentage points in the median, but by 19 to 28 in copper, TiN and AuAl₂, and in an earlier test by 38 in VN."}, "notes": ["The spectrum is that of independent particles, without local fields or spin–orbit coupling. The free electrons' damping isn't calculated, but taken as 0.1 eV. The transitions between bands are smeared by 0.1 eV, and their lifetimes, which would smooth peaks and dips, are left out.", "A reflectance is a flat surface's at normal incidence, and the colour is that of its mirror reflection in daylight. They and ε are means over polarisations. The film is free-standing and has that mean ε, and the sunlight is AM1.5G. The sphere is far smaller than the wavelength, and a value for a range is a mean over photon energy. The dip is the lowest clear local minimum from 390 to 750 nm, and its place is only rough.", "These are the figures of the magnetic order that is given, and can change much with that order. The plasma energy and colour can be far off if the moments are false.", "The lowest plasmon is taken as the first energy at which ε₁ rises through zero with an ε₂ under 2, or under 5 if that zero is sharp.", "The remaining notes are on the crystal's structure and ground state.", "r²SCAN puts the magnetic metals Cr, Fe and Co too low in energy beside many of their compounds, so one that has been made can seem unstable, most of all where that element is among its competing phases.", "r²SCAN can give a metal moments that are too large, or that the real one lacks, and can choose the wrong order."], "values": {"unscreened_plasma_energy_of_free_electrons_eV": 6.04, "least_unscreened_plasma_energy_over_polarisations_eV": 5.45, "polarisation_of_plasmon_and_onset": "across c", "lowest_plasmon_eV": null, "interband_onset_eV": null, "reflectance_percent": {"450 nm": 59, "550 nm": 61, "633 nm": 59, "650 nm": 58}, "permittivity_at_633_nm": {"ε1": 0.45, "ε2": 29}, "dip_in_reflectance": {"wavelength_nm": 690, "reflectance_percent": 56}, "interband_ε2": {"0.5 eV": 30, "0.75 eV": 19, "1 eV": 21, "1.25 eV": 30, "1.5 eV": 34, "2 eV": 28, "3 eV": 16, "5 eV": 6.9}, "colour_CIELAB": {"L*": 82, "a*": -2, "b*": 1, "C*": 3}, "sunlight_absorbed_by_an_opaque_piece_percent": 37, "daylight_through_a_10_nm_film_percent": 16, "width_of_hyperbolic_range_eV": 0.0, "absorption_of_a_small_sphere_in_water_um2_per_um3": {"400 to 700 nm": 13, "700 to 1350 nm": 4.8}, "mean_interband_ε2_from_800_to_2500_nm": 26}, "structure": {"cell": {"a": 2.747, "c": 18.068}, "sites": [["Fe", "2a", 0, 0, 0], ["Fe", "4e", 0, 0, 0.2039], ["Pt", "4e", 0, 0, 0.3954]], "relaxed_in": "r²SCAN", "starting_structure": "a calculated one from the Alexandria database"}, "ground_state": {"method": "r²SCAN", "program": "dft", "energy_above_hull_meV_per_atom": 26, "magnetic_order": "ferromagnetic"}, "notes_on_the_results": {"notes": ["The free electrons' plasma energy is 6.04 eV (6.3 across c and 5.5 along c). The plasmon is given for light polarised across c, where the crystal conducts best. That polarisation's ε₁ first rises through zero at 1.13 eV, but with an ε₂ of 23 that is too damped to count as a plasmon. That polarisation has no plasmon up to 24 eV.", "Up to 8 eV, the mean ε₂ of the transitions between bands has a local peak of 37 at 1.4 eV. For light polarised across c, the ε₂ of the transitions between bands is already over 1 at 0.3 eV, the lowest energy that is looked at, so no onset is given.", "At 633 nm, depending on the polarisation, it reflects 62% across c and 52% along c, a contrast of 10 points.", "The absorption of a small sphere of it in water has no strong, clear peak between 0.5 and 5 eV, but rises to 77 μm² per μm³ by 5 eV. The sphere's plasmon needs ε₁ near −3.5 and a small ε₂.", "From 7.21 eV to 7.64 eV, ε₁ is negative for one polarisation and positive for another, and that is the widest of several such stretches. But to count as hyperbolic it has to be larger in size than ε₂ in both, and no such range is 0.05 eV wide. Within that stretch it comes nearest at 7.45 eV, where ε is −0.88 + 4.4i across c and 0.84 + 4.1i along c.", "The remaining notes are on the crystal's structure and ground state.", "Another structure of this formula, one built by analogy with a form of Fe₃Ni₂, in space group P4/mmm, lies 10 meV per atom below the crystal."]}, "run_times": {"this_property": ["r²SCAN single point with independent-particle optics (5 atoms, 1,323 k-points, 47 empty bands, spin-polarised): 12 min on 4 vCPUs (AMD EPYC)."]}}